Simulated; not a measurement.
{"formula": "Y2AuIn", "space_group": "Amm2", "property": "plasma frequency and Fermi velocity", "method": {"name": "r²SCAN", "program": "The DFT code and BoltzTraP2 26.3.1", "known_error": "In our tests on 28 metals, its plasma frequencies missed the measured ones by 13% in the median and were mostly too high, most of all in the magnets Fe and FeSn, at 1.7 and 2.6 times the measured."}, "notes": ["BoltzTraP2 interpolated the bands from 808 irreducible k-points. The sums over the Fermi surface are at 300 K, without spin–orbit coupling. The plasma frequency is Drude's, unscreened. All electrons are taken to have one mean free path λ, which isn't calculated. Correlations that make electrons heavier are left out."], "caution": "The crystal's structure or ground state is in some doubt; see the notes after the results.", "values": {"plasma_frequency_eV": 3.43, "rms_fermi_velocity_1e5_m_per_s": 4.3, "resistivity_times_mean_free_path_1e-16_ohm_m2": 18.9, "lowest_plasma_frequency_eV": 2.02, "highest_plasma_frequency_eV": 5.01, "resistivity_times_mean_free_path_along_best_axis_1e-16_ohm_m2": 9.55, "resistivity_times_mean_free_path_along_worst_axis_1e-16_ohm_m2": 46.4}, "structure": {"cell": {"a": 4.616, "b": 3.901, "c": 11.44}, "sites": [["Y", "2a", 0, 0, 0], ["Y", "2b", 0.5, 0, 0.2897], ["Au", "2a", 0, 0, 0.7325], ["In", "2b", 0.5, 0, 0.568]], "relaxed_in": "r²SCAN", "starting_structure": "a calculated one from the Alexandria database"}, "ground_state": {"method": "r²SCAN", "program": "dft", "energy_above_hull_meV_per_atom": 45, "magnetic_order": "none"}, "notes_on_the_results": {"notes": ["The plasma frequency is 5.01 eV along b, 2.49 along a and 2.02 along c, with a root mean square of 3.43. On their own k-mesh, these sums have 0.63 states per eV and atom at the Fermi level.", "The resistivity times λ is 9.55 × 10⁻¹⁶ Ω m² along b, 31.1 along a and 46.4 along c, with a harmonic mean of 18.9.", "The remaining notes are on the crystal's structure and ground state.", "Another structure of this formula, one from Alexandria in space group P4/mmm, lies 17 meV per atom below the crystal."]}, "run_times": {"this_property": ["r²SCAN single point with band energies, 4 runs (4 atoms, 480 k-points): from 20 s (bands at 318 k-points) to 35 s (bands at 320 k-points) on 4 vCPUs, summing to 1.7 min.", "r²SCAN single point with band energies (4 atoms, 480 k-points, bands at 808 k-points): 12 s on 16 vCPUs (AMD EPYC).", "BoltzTraP2, band interpolation and Boltzmann transport, 3 runs (4 atoms, 5 bands): from 5 s (318 irreducible k-points) to 6 s (808 irreducible k-points) on 4 vCPUs (Intel Xeon), summing to 17 s.", "Together these used 11 vCPU-minutes."]}}